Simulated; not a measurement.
{"formula": "Au2SbTe2", "space_group": "P-3m1", "property": "Bader charges", "method": {"name": "r²SCAN+rVV10, with Bader's analysis of the density", "program": "our DFT code", "known_error": "In our tests on over 100 crystals, our DFT code's and VASP's mean charges of an element differed by 0.01 e in the median, and by about 0.3 e at most, in perchlorates, where our DFT code's match a calculation with all the electrons."}, "notes": ["A Bader charge is not an oxidation state: in a salt it's usually smaller, and in an alloy it also counts how the atoms share the space.", "Our own script averages the atoms' charges, and gives any maximum of the density on a bond between two like atoms of a non-metal or metalloid to those atoms.", "Electrons between the atoms, as in an electride, count as an atom's unless the density has a maximum there.", "The values leave out spin–orbit coupling."], "structure": {"cell": {"a": 4.055, "c": 8.925}, "sites": [["Au", "2d", "1/3", "2/3", 0.1854], ["Sb", "1a", 0, 0, 0], ["Te", "2d", "1/3", "2/3", 0.6508]], "relaxed_in": "r²SCAN+rVV10", "starting_structure": "a calculated one from the Alexandria database"}, "values": {"mean_charges_e": {"Au": -0.43, "Sb": 0.63, "Te": 0.11}, "mean_basin_volumes_Å3": {"Au": 22.5, "Sb": 22.1, "Te": 30.0}}, "ground_state": {"method": "r²SCAN+rVV10", "program": "our DFT code", "energy_above_hull_meV_per_atom": 109, "magnetic_order": "none"}, "run_times": {"this_property": ["Our DFT code, r²SCAN+rVV10 single point with Bader charges (5 atoms, 882 k-points): 23 s on 4 vCPUs (Intel Xeon)."]}}